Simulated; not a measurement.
{"formula": "CdSe6Br2", "space_group": "C2/m", "property": "relaxed structure and formation energy", "method": {"name": "r²SCAN+rVV10", "program": "dft", "known_error": "On layered crystals in our tests, it missed measured formation enthalpies by 0.08 eV per atom and volumes by 1.9% on average. Its competing phases and elements may have used any of our builds. Put on one zero, their energies agreed within 0.13 meV per atom in nine of ten, but about one magnetic run in fifty ended in another state."}, "notes": ["A learned potential took the relaxation's first steps, and DFT finished it. No distortion of lower symmetry was looked for, except any that an order of spins or orbitals brings, so the crystal may be unstable against one.", "The hull is built from a list of measured and predicted phases of these elements, in the same method. Most of those were relaxed by a learned potential and then loosely by DFT, which in a few left the potential's cell as it was.", "A label such as Se1 counts that element's sites, in the structure's order.", "The formation energy is relative to hcp Cd, trigonal Se and solid Br₂.", "Our list of phases has no other structure of this formula, so none was compared.", "The gap in r²SCAN+rVV10 is typically 20 to 30% too narrow, by our tests."], "values": {"formation_energy_eV_per_atom": -0.308, "energy_above_hull_meV_per_atom": 41, "cohesive_energy_eV_per_atom": 2.59, "band_gap_eV": 1.45, "gap_is_direct": false, "least_direct_gap_eV": 1.59, "density_g_per_cm3": 4.98, "volume_Å3_per_atom": 27.62, "magnetic_order": "none", "dimensions_of_bonding": 2, "is_polar": false, "nearest_neighbours_Å": {"Se–Se": 2.36, "Cd–Br": 2.8, "Cd–Se": 2.8}, "neighbours": {"Cd": "2 Se at 2.80 Å and 4 Br at 2.80 Å [CdSe₂Br₄ octahedron, angles 85 to 95°]", "Se1": "2 Se at 2.37 Å (108° apart) and 1 Cd at 2.80 Å", "Se2": "2 Se at 2.36 and 2.37 Å (97° apart)", "Br": "2 Cd at 2.80 Å (95° apart)"}, "lowest_mixture_of_other_formulas": [{"formula": "Se", "share_of_atoms": 0.667}, {"formula": "CdBr2", "space_group": "P6_3mc", "share_of_atoms": 0.333, "formation_energy_eV_per_atom": -1.048, "structure_is_from": "the Materials Project"}], "energy_above_that_mixture_meV_per_atom": 41}, "structure": {"cell": {"a": 9.142, "b": 13.301, "c": 4.133, "beta": 98.39}, "sites": [["Cd", "2a", 0, 0, 0], ["Se", "4i", 0.3074, 0, 0.1785], ["Se", "8j", 0.127, 0.3562, 0.1074], ["Br", "4h", 0, 0.1423, 0.5]], "relaxed_in": "r²SCAN+rVV10", "before_relaxation": {"source": "a calculated one from the Alexandria database", "space_group": "C2/m", "cell": {"a": 9.426, "b": 13.67, "c": 4.296, "beta": 94.74}, "sites": [["Cd", "2a", 0, 0, 0], ["Se", "4i", 0.2984, 0, 0.1673], ["Se", "8j", 0.1201, 0.3606, 0.1059], ["Br", "4h", 0, 0.1377, 0.5]]}}, "notes_on_the_results": {"notes": ["Through its 2 Se and 4 Br, Cd shares edges with 2 Cd.", "The strongest bonds, judged by their lengths, form layers, and the shortest contact between those is Se–Br at 3.55 Å.", "No moments survive from a start with parallel spins.", "The band gap is indirect, from a point near k = (0.08, 1, −0.19) to a point near k = (0.72, 0, −0.2). At their nearest, the two edges' k-points lie 0.26 Å⁻¹ apart. The least direct gap lies at a point near k = (0.2, 1, 0.2). Here k is in the reciprocal axes of the conventional cell."]}, "run_times": {"relaxation_and_ground_state": ["The learned potential PET-MAD, first guess at the structure, which DFT may not use (9 atoms): 19 s on 4 vCPUs (Intel Xeon).", "r²SCAN+rVV10 single point (9 atoms, 45 k-points, spin-polarised): 26 s on 4 vCPUs (Intel Xeon).", "r²SCAN+rVV10 relaxation, 2 runs (9 atoms): 9 s (160 k-points, 2 steps) and 19 s (45 k-points, 10 steps) on 16 vCPUs (Intel Xeon).", "r²SCAN+rVV10 single point with band energies (9 atoms, 45 k-points, bands at 110 k-points): 11 s on 16 vCPUs (Intel Xeon).", "r²SCAN+rVV10 single point with band energies, 2 runs (9 atoms, 45 k-points): 16 s (bands at 20 k-points) and 35 s (bands at 48 k-points) on 4 vCPUs (Intel Xeon).", "Together these used 17 vCPU-minutes."]}}